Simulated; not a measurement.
{"subject": "A step of wet etching: the Si–N bond of Si(CH₃)(NH₂)₂–NHSiH₃, attacked in water by H₃O⁺ (hydrolysis), with 3 further water molecules", "context": "The cluster is a free molecule that stands for one site of SiCN, with no lattice to hold it. The etchant is met in acid baths. Clusters and etchants are crossed systematically, so this needn't be a workable etch, and one step's rate isn't a film's etch rate.", "cluster_smiles": "C[Si:1](N)(N)[NH:2][SiH3]", "etchant_smiles": "[OH3+:3]", "numbered_atoms": "1 is the centre, 2 leaves it, and 3 or an atom like it attacks. Protons on N, O, S and halogens are free to move, so the names are of the starting forms.", "total_charge": 1, "method": {"search": "A learned potential (OrbMol-v2), with a correction for the solvent that we fitted to DFT, searched at random for the complexes, intermediates and saddles, with protons passing directly or by way of the other molecules. It kept only paths on which the named etchant breaks the named bond, though a water may bind the centre too, and which leave the cluster's other bonds whole. So an attack by another of the molecules, on another bond or on a capping group may be faster. Most of that search ran on a quicker network that we taught to copy the potential, which then refined the lowest. All structures are closed shells, so no path by way of radicals, or of the solid's own electrons and holes, was searched.", "structures_and_vibrations": "B3LYP-D4 in PySCF, in a C-PCM continuum of water with SMD's radii (but at least 2 Å for metals), then converged the lowest candidates, followed each saddle downhill to both its ends by relaxations in short steps, and gave the vibrations, by differences of its forces. Its basis is def2-SVP on H to F, and def2-TZVP on heavier atoms without the main groups' f functions, with diffuse functions on N, chalcogens and halogens. Every structure, vibration and energy here is from DFT or beyond. ", "energies": "Final energies are single points by PySCF, in the def2-TZVPD basis with density fitting, in SMD's continuum of water at 25 °C, with SMD18's radii for Br and I and at least 2 Å for each metal. Elements past Kr have def2's scalar-relativistic core potentials, and there is no other relativity, no spin–orbit coupling and no counterpoise correction. The second continuum is C-PCM, with 1.2 times the van der Waals radii (1.32 Å for H, and at least 2.4 Å for metals) and no surface tensions. The values in a vacuum are on the same structures. There most ions with two or more negative charges don't bind their last electrons, which only the basis holds in. CCSD(T) is a composite estimate of its basis limit in a vacuum, with ωB97M-V's solvation energy added: Hartree–Fock in quadruple zeta, MP2's correlation extrapolated from triple and quadruple zeta (both by PySCF), and Psi4's DLPNO-CCSD(T) less its local MP2 in triple zeta, with its normal cut-offs, but for a tight one on pairs and looser ones on triples. The bases are jun-cc-pV(n+d)Z for H, B to F and Al to Cl, cc-pwCVnZ for the d block, and aug-cc-pwCVnZ less its highest diffuse shell for the heavier p block, with core potentials from Cu on. The d block's outer cores and the heavier p block's d shells are correlated, and other cores are frozen. On 14 small reactions of ours, the local approximation was 0.014 eV (0.6% of their mean size) from canonical CCSD(T) on average, and at most 0.04 eV (3%), and bound every complex a little too weakly. ωB97M-V was repeated in def2-QZVPPD, as a check of the basis. Psi4 repeated ωB97M-V as a second code, with PCMSolver's IEF-PCM on the same spheres, in the median of five tilings. It began from PySCF's orbitals in a small basis, and took from PySCF SMD's surface tensions and any core potentials' integrals.", "charges_and_bond_orders": "Charges, Wiberg's bond orders (both in intrinsic atomic orbitals) and frontier levels are ωB97M-V's in SMD. Atoms are numbered by their lines in that point's own structure, and angles are in degrees.", "free_energies": "A free energy adds to each method's energy the zero-point and thermal terms of a rigid rotor and harmonic oscillator, with Grimme's free-rotor entropy for soft modes, at 1 mol/L. Each state is the lowest arrangement that was found for it, with no symmetry number or entropy of conformers, so values are for one bond. Changes of conformer and of hydrogen bonds, the moves of protons away from an intermediate's centre or within the reactants' and products' complexes, and a metal's uptake of water are all taken to be fast.", "barriers_and_rates": "The barrier is the largest rise in free energy along the path, from the separate reactants, their complex, or any intermediate that is reached before that rise's top. B3LYP-D4, with estimated thermal terms, judges which minima off the path are so reached. But where such a minimum seemed deep enough to raise the barrier, and its way in lay within about 30 kJ/mol of that top, ωB97M-V at 25 °C settles it for all methods. Every method's barrier is along the path that is lowest by ωB97M-V, which needn't be its own lowest. Rates are Eyring's, with no tunnelling or recrossing. The continuum is that of pure water at 25 °C at every temperature, which is a rough stand-in for a hot or concentrated bath, and its own entropy is counted in the energy. Bringing molecules together costs a gas's entropy here, so a barrier from the separate reactants probably grows too fast with temperature, by roughly 15 kJ/mol in 100 K, and these rates give no reliable activation energy."}, "known_errors": "These calculations missed their check against measurements, in every method. On 31 measured rates of molecules in water, ωB97M-V's barriers are 13 kJ/mol (17%) off on average, which is over a hundredfold in rate. It orders 49 of 53 clearly different pairs of molecules' rates rightly, but its differences are about as far off as the measured ones are large. Against 19 etch rates of Si, Ge and their compounds, each taken as one site's barrier, it's 27 kJ/mol (30%) off, and orders only 16 of 21 clear pairs rightly, so it doesn't predict selectivities. Its 22 activation energies are 30 kJ/mol (51%) too low on average. No molecule tested an oxidation, fluoride's attack on Si, or any bond of Si or Ge but Si–O, and nothing tested HfO₂, ZrO₂, a low-k film or any III–V compound but AlN. For Si–N bonds, ωB97M-V's barriers are 38 kJ/mol (40%) too low on average against six etch rates of silicon nitride, and they wrongly make it faster than silica in dilute HF. Water's own path also runs in such a bath, so a barrier above water's doesn't mean that this etchant slows the step. In our own tests, three new searches in place of the one, with an earlier and less thorough way of following them up, moved 102 barriers by 4 kJ/mol (6%) on average, 13 of them by over 10, and by at most 26. Converging and vibrating the structures again in a triple-zeta basis on every atom moved 21 smaller cases' barriers by 1.2 kJ/mol (1.4%) on average, and by at most 4. The forces leave out the grid's response. Adding it, on a finer grid, moved 34 structures' free energies by 0.3 kJ/mol on average (0.4% of a typical barrier), and by at most 3.", "separate_reactants": {"about": "The zero of every level is the cluster alone at 1 mol/L, and the etchant together with its waters at 1 mol/L, each in the continuum.", "cluster": {"centre": "Si2", "centre's_charge": 1.68, "centre's_neighbours": [{"atoms": "Si2–N5", "group": "NH(Si), which leaves", "length_ang": 1.739, "bond_order": 0.75, "charge": -1.2, "hydrogen_bonds_accepted": 0}, {"atoms": "Si2–C1", "group": "CH₃", "length_ang": 1.864, "bond_order": 0.79, "charge": -0.93, "angle_from_the_leaving_atom": 107}, {"atoms": "Si2–N3", "group": "NH₂", "length_ang": 1.724, "bond_order": 0.81, "charge": -1.04, "hydrogen_bonds_accepted": 0, "angle_from_the_leaving_atom": 103}, {"atoms": "Si2–N4", "group": "NH₂", "length_ang": 1.727, "bond_order": 0.82, "charge": -1.05, "hydrogen_bonds_accepted": 0, "angle_from_the_leaving_atom": 118}], "highest_filled_eV": -9.227, "lowest_empty_eV": 0.889}, "etchant_with_its_waters": {"molecules": "H₃O⁺ + 3 H₂O", "highest_filled_eV": -12.24, "imaginary_modes_counted_as_real_per_cm": ["30i"]}}, "mechanism": "associative: the centre takes a new group, and the bond breaks afterwards", "lowest_path_found": [{"point": "the reactants' complex", "molecules": "Si₂CH₁₂N₃⁺ + 4 H₂O", "free_energy_at_25_C_kJ_per_mol": {"ωB97M-V": -20.2, "PBE0-D3(BJ)": -27.8, "r²SCAN-D4": -24.6, "LC-ωPBE-D3(BJ)": -21.5, "ωB97M-V in C-PCM": -25.3}, "energy_without_thermal_terms_by_ωB97M-V_kJ_per_mol": -95.4, "centre": "Si2", "centre's_charge": 1.71, "centre's_neighbours": [{"atoms": "Si2–N5", "group": "NH(Si), which leaves", "length_ang": 1.696, "bond_order": 0.88, "charge": -1.18, "hydrogen_bonds_accepted": 0}, {"atoms": "Si2–C1", "group": "CH₃", "length_ang": 1.843, "bond_order": 0.85, "charge": -0.92, "angle_from_the_leaving_atom": 113}, {"atoms": "Si2–N3", "group": "NH₂", "length_ang": 1.726, "bond_order": 0.82, "charge": -1.0, "hydrogen_bonds_accepted": 1, "angle_from_the_leaving_atom": 110}, {"atoms": "Si2–N4", "group": "NH₃", "length_ang": 1.852, "bond_order": 0.56, "charge": -0.8, "hydrogen_bonds_accepted": 0, "angle_from_the_leaving_atom": 109}]}, {"point": "saddle 1", "what": "Between the two ends of its descents, Si2–O7 forms.", "unstable_mode_per_cm": "102i", "that_mode_mostly_changes": ["Si2–O7"], "free_energy_at_25_C_kJ_per_mol": {"ωB97M-V": -6.3, "PBE0-D3(BJ)": -4.7, "r²SCAN-D4": -5.8, "LC-ωPBE-D3(BJ)": -5.0, "ωB97M-V in C-PCM": -9.7}, "energy_without_thermal_terms_by_ωB97M-V_kJ_per_mol": -87.2, "centre": "Si2", "centre's_charge": 1.67, "centre's_neighbours": [{"atoms": "Si2–N5", "group": "NH(Si), which leaves", "length_ang": 1.716, "bond_order": 0.81, "charge": -1.18, "hydrogen_bonds_accepted": 0}, {"atoms": "Si2–C1", "group": "CH₃", "length_ang": 1.851, "bond_order": 0.84, "charge": -0.9, "angle_from_the_leaving_atom": 117}, {"atoms": "Si2–N3", "group": "NH₂", "length_ang": 1.738, "bond_order": 0.79, "charge": -0.99, "hydrogen_bonds_accepted": 1, "angle_from_the_leaving_atom": 119}, {"atoms": "Si2–N4", "group": "NH₃", "length_ang": 1.895, "bond_order": 0.53, "charge": -0.77, "hydrogen_bonds_accepted": 0, "angle_from_the_leaving_atom": 97}, {"atoms": "Si2–O7", "group": "OH₂", "length_ang": 2.422, "bond_order": 0.16, "charge": -0.74, "hydrogen_bonds_accepted": 0, "angle_from_the_leaving_atom": 81}]}, {"point": "intermediate 1", "what": "an adduct", "molecules": "Si₂CH₁₄N₃O⁺ + 3 H₂O", "free_energy_at_25_C_kJ_per_mol": {"ωB97M-V": -18.5, "PBE0-D3(BJ)": -19.1, "r²SCAN-D4": -20.9, "LC-ωPBE-D3(BJ)": -20.3, "ωB97M-V in C-PCM": -20.2}, "energy_without_thermal_terms_by_ωB97M-V_kJ_per_mol": -98.9, "centre": "Si2", "centre's_charge": 1.65, "centre's_neighbours": [{"atoms": "Si2–N5", "group": "NH(Si), which leaves", "length_ang": 1.735, "bond_order": 0.78, "charge": -1.18, "hydrogen_bonds_accepted": 0}, {"atoms": "Si2–C1", "group": "CH₃", "length_ang": 1.871, "bond_order": 0.8, "charge": -0.91, "angle_from_the_leaving_atom": 119}, {"atoms": "Si2–N3", "group": "NH₂", "length_ang": 1.75, "bond_order": 0.77, "charge": -1.0, "hydrogen_bonds_accepted": 1, "angle_from_the_leaving_atom": 120}, {"atoms": "Si2–N4", "group": "NH₃", "length_ang": 1.999, "bond_order": 0.44, "charge": -0.76, "hydrogen_bonds_accepted": 0, "angle_from_the_leaving_atom": 90}, {"atoms": "Si2–O7", "group": "OH₂", "length_ang": 1.938, "bond_order": 0.38, "charge": -0.71, "hydrogen_bonds_accepted": 0, "angle_from_the_leaving_atom": 88}]}, {"point": "saddle 2", "what": "Between the two ends of its descents, H24 moves from O7 to O10.", "unstable_mode_per_cm": "372i", "that_mode_mostly_changes": ["O7–H24", "O10–H24"], "free_energy_at_25_C_kJ_per_mol": {"ωB97M-V": -7.7, "PBE0-D3(BJ)": -13.8, "r²SCAN-D4": -17.6, "LC-ωPBE-D3(BJ)": -12.0, "ωB97M-V in C-PCM": -9.2}, "energy_without_thermal_terms_by_ωB97M-V_kJ_per_mol": -81.5, "note": "By ωB97M-V, with the thermal terms, it lies under a neighbouring minimum, and so is no barrier from that side.", "centre": "Si2", "centre's_charge": 1.66, "centre's_neighbours": [{"atoms": "Si2–N5", "group": "NH(Si), which leaves", "length_ang": 1.74, "bond_order": 0.77, "charge": -1.17, "hydrogen_bonds_accepted": 0}, {"atoms": "Si2–C1", "group": "CH₃", "length_ang": 1.878, "bond_order": 0.79, "charge": -0.91, "angle_from_the_leaving_atom": 120}, {"atoms": "Si2–N3", "group": "NH₂", "length_ang": 1.759, "bond_order": 0.75, "charge": -0.99, "hydrogen_bonds_accepted": 1, "angle_from_the_leaving_atom": 119}, {"atoms": "Si2–N4", "group": "NH₃", "length_ang": 2.064, "bond_order": 0.39, "charge": -0.77, "hydrogen_bonds_accepted": 0, "angle_from_the_leaving_atom": 88}, {"atoms": "Si2–O7", "group": "OH", "length_ang": 1.839, "bond_order": 0.47, "charge": -0.79, "hydrogen_bonds_accepted": 1, "angle_from_the_leaving_atom": 89}], "other_changing_bonds": [{"atoms": "O7–H24", "length_ang": 1.277, "bond_order": 0.36}, {"atoms": "O10–H24", "length_ang": 1.149, "bond_order": 0.48}]}, {"point": "intermediate 2", "what": "an adduct", "molecules": "Si₂CH₁₃N₃O + H₃O⁺ + 2 H₂O", "free_energy_at_25_C_kJ_per_mol": {"ωB97M-V": -5.2, "PBE0-D3(BJ)": -11.0, "r²SCAN-D4": -14.7, "LC-ωPBE-D3(BJ)": -8.6, "ωB97M-V in C-PCM": -6.4}, "energy_without_thermal_terms_by_ωB97M-V_kJ_per_mol": -81.5, "centre": "Si2", "centre's_charge": 1.66, "centre's_neighbours": [{"atoms": "Si2–N5", "group": "NH(Si), which leaves", "length_ang": 1.742, "bond_order": 0.77, "charge": -1.17, "hydrogen_bonds_accepted": 0}, {"atoms": "Si2–C1", "group": "CH₃", "length_ang": 1.88, "bond_order": 0.79, "charge": -0.91, "angle_from_the_leaving_atom": 120}, {"atoms": "Si2–N3", "group": "NH₂", "length_ang": 1.762, "bond_order": 0.74, "charge": -0.99, "hydrogen_bonds_accepted": 1, "angle_from_the_leaving_atom": 119}, {"atoms": "Si2–N4", "group": "NH₃", "length_ang": 2.094, "bond_order": 0.37, "charge": -0.77, "hydrogen_bonds_accepted": 0, "angle_from_the_leaving_atom": 87}, {"atoms": "Si2–O7", "group": "OH", "length_ang": 1.809, "bond_order": 0.51, "charge": -0.82, "hydrogen_bonds_accepted": 1, "angle_from_the_leaving_atom": 91}], "imaginary_modes_counted_as_real_per_cm": ["32i"]}, {"point": "saddle 3", "what": "Between the two ends of its descents, H28 moves from O9 to N5.", "unstable_mode_per_cm": "785i", "that_mode_mostly_changes": ["N5–H28", "O9–H28"], "free_energy_at_25_C_kJ_per_mol": {"ωB97M-V": 7.5, "PBE0-D3(BJ)": -3.8, "r²SCAN-D4": -8.5, "LC-ωPBE-D3(BJ)": 1.3, "ωB97M-V in C-PCM": 5.6}, "energy_without_thermal_terms_by_ωB97M-V_kJ_per_mol": -77.6, "centre": "Si2", "centre's_charge": 1.66, "centre's_neighbours": [{"atoms": "Si2–N5", "group": "NH(Si), which leaves", "length_ang": 1.816, "bond_order": 0.64, "charge": -1.07, "hydrogen_bonds_accepted": 1}, {"atoms": "Si2–C1", "group": "CH₃", "length_ang": 1.874, "bond_order": 0.81, "charge": -0.9, "angle_from_the_leaving_atom": 118}, {"atoms": "Si2–N3", "group": "NH₂", "length_ang": 1.753, "bond_order": 0.78, "charge": -0.99, "hydrogen_bonds_accepted": 1, "angle_from_the_leaving_atom": 118}, {"atoms": "Si2–N4", "group": "NH₃", "length_ang": 2.104, "bond_order": 0.36, "charge": -0.77, "hydrogen_bonds_accepted": 0, "angle_from_the_leaving_atom": 86}, {"atoms": "Si2–O7", "group": "OH", "length_ang": 1.76, "bond_order": 0.57, "charge": -0.88, "hydrogen_bonds_accepted": 1, "angle_from_the_leaving_atom": 87}], "other_changing_bonds": [{"atoms": "N5–H28", "length_ang": 1.375, "bond_order": 0.36}, {"atoms": "O9–H28", "length_ang": 1.165, "bond_order": 0.48}]}, {"point": "intermediate 3", "what": "an adduct", "molecules": "Si₂CH₁₄N₃O⁺ + 3 H₂O", "free_energy_at_25_C_kJ_per_mol": {"ωB97M-V": -47.3, "PBE0-D3(BJ)": -48.4, "r²SCAN-D4": -50.4, "LC-ωPBE-D3(BJ)": -48.8, "ωB97M-V in C-PCM": -49.2}, "energy_without_thermal_terms_by_ωB97M-V_kJ_per_mol": -137.0, "centre": "Si2", "centre's_charge": 1.68, "centre's_neighbours": [{"atoms": "Si2–N5", "group": "NH₂(Si), which leaves", "length_ang": 2.052, "bond_order": 0.39, "charge": -0.93, "hydrogen_bonds_accepted": 0}, {"atoms": "Si2–C1", "group": "CH₃", "length_ang": 1.871, "bond_order": 0.8, "charge": -0.91, "angle_from_the_leaving_atom": 91}, {"atoms": "Si2–N3", "group": "NH₃", "length_ang": 1.988, "bond_order": 0.45, "charge": -0.76, "hydrogen_bonds_accepted": 0, "angle_from_the_leaving_atom": 175}, {"atoms": "Si2–N4", "group": "NH₂", "length_ang": 1.745, "bond_order": 0.77, "charge": -1.0, "hydrogen_bonds_accepted": 1, "angle_from_the_leaving_atom": 89}, {"atoms": "Si2–O10", "group": "OH", "length_ang": 1.659, "bond_order": 0.75, "charge": -0.91, "hydrogen_bonds_accepted": 0, "angle_from_the_leaving_atom": 85}]}, {"point": "saddle 4", "what": "Between the two ends of its descents, Si2–N5 breaks.", "unstable_mode_per_cm": "79i", "that_mode_mostly_changes": ["Si2–N5"], "free_energy_at_25_C_kJ_per_mol": {"ωB97M-V": -35.8, "PBE0-D3(BJ)": -35.9, "r²SCAN-D4": -39.1, "LC-ωPBE-D3(BJ)": -34.1, "ωB97M-V in C-PCM": -40.7}, "energy_without_thermal_terms_by_ωB97M-V_kJ_per_mol": -117.0, "centre": "Si2", "centre's_charge": 1.72, "centre's_neighbours": [{"atoms": "Si2–N5", "group": "NH₂(Si), which leaves", "length_ang": 2.623, "bond_order": 0.15, "charge": -0.99, "hydrogen_bonds_accepted": 0}, {"atoms": "Si2–C1", "group": "CH₃", "length_ang": 1.85, "bond_order": 0.84, "charge": -0.91, "angle_from_the_leaving_atom": 87}, {"atoms": "Si2–N3", "group": "NH₂", "length_ang": 1.731, "bond_order": 0.8, "charge": -1.0, "hydrogen_bonds_accepted": 1, "angle_from_the_leaving_atom": 80}, {"atoms": "Si2–N4", "group": "NH₃", "length_ang": 1.892, "bond_order": 0.52, "charge": -0.78, "hydrogen_bonds_accepted": 0, "angle_from_the_leaving_atom": 174}, {"atoms": "Si2–O10", "group": "OH", "length_ang": 1.634, "bond_order": 0.8, "charge": -0.92, "hydrogen_bonds_accepted": 0, "angle_from_the_leaving_atom": 82}]}, {"point": "the products' complex", "molecules": "SiCH₁₁N₂O₂⁺ + SiH₅N + 2 H₂O", "free_energy_at_25_C_kJ_per_mol": {"ωB97M-V": -102.1, "PBE0-D3(BJ)": -101.1, "r²SCAN-D4": -108.7, "LC-ωPBE-D3(BJ)": -102.0, "ωB97M-V in C-PCM": -107.1}, "energy_without_thermal_terms_by_ωB97M-V_kJ_per_mol": -190.9, "centre": "Si2", "centre's_charge": 1.73, "centre's_neighbours": [{"atoms": "Si2–N5", "group": "NH₂(Si), which leaves", "length_ang": 3.843, "bond_order": 0, "charge": -1.01, "hydrogen_bonds_accepted": 1}, {"atoms": "Si2–C1", "group": "CH₃", "length_ang": 1.867, "bond_order": 0.8, "charge": -0.92}, {"atoms": "Si2–N3", "group": "NH₃", "length_ang": 2.008, "bond_order": 0.42, "charge": -0.76, "hydrogen_bonds_accepted": 0}, {"atoms": "Si2–N4", "group": "NH₃", "length_ang": 1.977, "bond_order": 0.44, "charge": -0.76, "hydrogen_bonds_accepted": 0}, {"atoms": "Si2–O7", "group": "OH", "length_ang": 1.652, "bond_order": 0.76, "charge": -0.92, "hydrogen_bonds_accepted": 0}, {"atoms": "Si2–O8", "group": "OH", "length_ang": 1.676, "bond_order": 0.71, "charge": -0.9, "hydrogen_bonds_accepted": 1}]}], "another_path": {"mechanism": "associative: the centre takes a new group, and the bond breaks afterwards", "points": ["the reactants' complex", "saddle 1", "intermediate 1", "saddle 2", "intermediate 2", {"point": "saddle 5", "what": "Between the two ends of its descents, H25 moves from O8 to N3 and H27 moves from O9 to O8.", "unstable_mode_per_cm": "255i", "that_mode_mostly_changes": ["O8–H27", "O9–H27"], "free_energy_at_25_C_kJ_per_mol": {"ωB97M-V": -0.3, "PBE0-D3(BJ)": -10.7, "r²SCAN-D4": -16.3, "LC-ωPBE-D3(BJ)": -6.4, "ωB97M-V in C-PCM": -1.8}, "energy_without_thermal_terms_by_ωB97M-V_kJ_per_mol": -75.9, "centre": "Si2", "centre's_charge": 1.67, "centre's_neighbours": [{"atoms": "Si2–N5", "group": "NH(Si), which leaves", "length_ang": 1.743, "bond_order": 0.76, "charge": -1.17, "hydrogen_bonds_accepted": 0}, {"atoms": "Si2–C1", "group": "CH₃", "length_ang": 1.879, "bond_order": 0.79, "charge": -0.91, "angle_from_the_leaving_atom": 120}, {"atoms": "Si2–N3", "group": "NH₂", "length_ang": 1.773, "bond_order": 0.71, "charge": -0.97, "hydrogen_bonds_accepted": 1, "angle_from_the_leaving_atom": 118}, {"atoms": "Si2–N4", "group": "NH₃", "length_ang": 2.136, "bond_order": 0.34, "charge": -0.77, "hydrogen_bonds_accepted": 0, "angle_from_the_leaving_atom": 86}, {"atoms": "Si2–O7", "group": "OH", "length_ang": 1.77, "bond_order": 0.55, "charge": -0.87, "hydrogen_bonds_accepted": 1, "angle_from_the_leaving_atom": 93}], "other_changing_bonds": [{"atoms": "N3–H25", "length_ang": 1.618, "bond_order": 0.2}, {"atoms": "O8–H25", "length_ang": 1.04, "bond_order": 0.65}, {"atoms": "O8–H27", "length_ang": 1.303, "bond_order": 0.34}, {"atoms": "O9–H27", "length_ang": 1.132, "bond_order": 0.5}]}, {"point": "intermediate 4", "what": "an adduct", "molecules": "Si₂CH₁₄N₃O⁺ + 3 H₂O", "free_energy_at_25_C_kJ_per_mol": {"ωB97M-V": -65.2, "PBE0-D3(BJ)": -66.3, "r²SCAN-D4": -69.1, "LC-ωPBE-D3(BJ)": -68.0, "ωB97M-V in C-PCM": -67.6}, "energy_without_thermal_terms_by_ωB97M-V_kJ_per_mol": -153.6, "centre": "Si2", "centre's_charge": 1.68, "centre's_neighbours": [{"atoms": "Si2–N5", "group": "NH(Si), which leaves", "length_ang": 1.755, "bond_order": 0.74, "charge": -1.17, "hydrogen_bonds_accepted": 1}, {"atoms": "Si2–C1", "group": "CH₃", "length_ang": 1.871, "bond_order": 0.8, "charge": -0.91, "angle_from_the_leaving_atom": 120}, {"atoms": "Si2–N3", "group": "NH₃", "length_ang": 1.999, "bond_order": 0.43, "charge": -0.76, "hydrogen_bonds_accepted": 0, "angle_from_the_leaving_atom": 90}, {"atoms": "Si2–N4", "group": "NH₃", "length_ang": 2.021, "bond_order": 0.42, "charge": -0.76, "hydrogen_bonds_accepted": 0, "angle_from_the_leaving_atom": 91}, {"atoms": "Si2–O10", "group": "OH", "length_ang": 1.658, "bond_order": 0.77, "charge": -0.92, "hydrogen_bonds_accepted": 0, "angle_from_the_leaving_atom": 120}]}, {"point": "saddle 6", "what": "Between the two ends of its descents, H25 moves from O9 to O8 and H30 moves from O8 to N5.", "unstable_mode_per_cm": "788i", "that_mode_mostly_changes": ["O9–H25", "O8–H25"], "free_energy_at_25_C_kJ_per_mol": {"ωB97M-V": 11.3, "PBE0-D3(BJ)": -5.1, "r²SCAN-D4": -12.6, "LC-ωPBE-D3(BJ)": -0.8, "ωB97M-V in C-PCM": 10.7}, "energy_without_thermal_terms_by_ωB97M-V_kJ_per_mol": -66.6, "note": "By ωB97M-V, with the thermal terms, it lies under a neighbouring minimum, and so is no barrier from that side.", "centre": "Si2", "centre's_charge": 1.68, "centre's_neighbours": [{"atoms": "Si2–N5", "group": "NH₂(Si), which leaves", "length_ang": 1.842, "bond_order": 0.6, "charge": -0.99, "hydrogen_bonds_accepted": 0}, {"atoms": "Si2–C1", "group": "CH₃", "length_ang": 1.866, "bond_order": 0.83, "charge": -0.91, "angle_from_the_leaving_atom": 117}, {"atoms": "Si2–N3", "group": "NH₃", "length_ang": 1.998, "bond_order": 0.43, "charge": -0.77, "hydrogen_bonds_accepted": 0, "angle_from_the_leaving_atom": 89}, {"atoms": "Si2–N4", "group": "NH₃", "length_ang": 1.971, "bond_order": 0.47, "charge": -0.77, "hydrogen_bonds_accepted": 0, "angle_from_the_leaving_atom": 90}, {"atoms": "Si2–O10", "group": "OH", "length_ang": 1.64, "bond_order": 0.82, "charge": -0.91, "hydrogen_bonds_accepted": 0, "angle_from_the_leaving_atom": 117}], "other_changing_bonds": [{"atoms": "N5–H30", "length_ang": 1.145, "bond_order": 0.59}, {"atoms": "O8–H25", "length_ang": 1.163, "bond_order": 0.48}, {"atoms": "O8–H30", "length_ang": 1.435, "bond_order": 0.26}, {"atoms": "O9–H25", "length_ang": 1.262, "bond_order": 0.39}]}, {"point": "intermediate 5", "what": "an adduct", "molecules": "Si₂CH₁₅N₃O²⁺ + OH⁻ + 2 H₂O", "free_energy_at_25_C_kJ_per_mol": {"ωB97M-V": 17.5, "PBE0-D3(BJ)": 6.1, "r²SCAN-D4": 0.3, "LC-ωPBE-D3(BJ)": 9.1, "ωB97M-V in C-PCM": 14.8}, "energy_without_thermal_terms_by_ωB97M-V_kJ_per_mol": -73.1, "centre": "Si2", "centre's_charge": 1.69, "centre's_neighbours": [{"atoms": "Si2–N5", "group": "NH₂(Si), which leaves", "length_ang": 2.024, "bond_order": 0.42, "charge": -0.93, "hydrogen_bonds_accepted": 0}, {"atoms": "Si2–C1", "group": "CH₃", "length_ang": 1.859, "bond_order": 0.84, "charge": -0.91, "angle_from_the_leaving_atom": 94}, {"atoms": "Si2–N3", "group": "NH₃", "length_ang": 1.861, "bond_order": 0.57, "charge": -0.79, "hydrogen_bonds_accepted": 0, "angle_from_the_leaving_atom": 87}, {"atoms": "Si2–N4", "group": "NH₃", "length_ang": 1.945, "bond_order": 0.49, "charge": -0.79, "hydrogen_bonds_accepted": 0, "angle_from_the_leaving_atom": 173}, {"atoms": "Si2–O10", "group": "OH", "length_ang": 1.637, "bond_order": 0.81, "charge": -0.9, "hydrogen_bonds_accepted": 0, "angle_from_the_leaving_atom": 85}]}, {"point": "saddle 7", "what": "Between the two ends of its descents, H23 moves from N4 to O9 and H30 moves from O9 to O7.", "unstable_mode_per_cm": "912i", "that_mode_mostly_changes": ["O7–H30", "O9–H30"], "free_energy_at_25_C_kJ_per_mol": {"ωB97M-V": 10.9, "PBE0-D3(BJ)": -4.0, "r²SCAN-D4": -11.4, "LC-ωPBE-D3(BJ)": 0.3, "ωB97M-V in C-PCM": 10.4}, "energy_without_thermal_terms_by_ωB97M-V_kJ_per_mol": -68.7, "note": "By ωB97M-V, with the thermal terms, it lies under a neighbouring minimum, and so is no barrier from that side.", "centre": "Si2", "centre's_charge": 1.69, "centre's_neighbours": [{"atoms": "Si2–N5", "group": "NH₂(Si), which leaves", "length_ang": 2.032, "bond_order": 0.41, "charge": -0.93, "hydrogen_bonds_accepted": 0}, {"atoms": "Si2–C1", "group": "CH₃", "length_ang": 1.859, "bond_order": 0.84, "charge": -0.91, "angle_from_the_leaving_atom": 91}, {"atoms": "Si2–N3", "group": "NH₃", "length_ang": 1.958, "bond_order": 0.48, "charge": -0.78, "hydrogen_bonds_accepted": 0, "angle_from_the_leaving_atom": 173}, {"atoms": "Si2–N4", "group": "NH₃", "length_ang": 1.841, "bond_order": 0.6, "charge": -0.82, "hydrogen_bonds_accepted": 0, "angle_from_the_leaving_atom": 89}, {"atoms": "Si2–O10", "group": "OH", "length_ang": 1.64, "bond_order": 0.8, "charge": -0.9, "hydrogen_bonds_accepted": 0, "angle_from_the_leaving_atom": 85}], "other_changing_bonds": [{"atoms": "N4–H23", "length_ang": 1.123, "bond_order": 0.63}, {"atoms": "O7–H30", "length_ang": 1.223, "bond_order": 0.43}, {"atoms": "O9–H23", "length_ang": 1.48, "bond_order": 0.23}, {"atoms": "O9–H30", "length_ang": 1.202, "bond_order": 0.44}]}, "intermediate 3", "saddle 4", "the products' complex"]}, "net_reaction": {"about": "That bond's reaction with the neutral reagent, between separate molecules in the continuum with no explicit water, each at 1 mol/L but for water, which is pure. Against eight measured equilibria, ωB97M-V's net reactions are 28 kJ/mol (109%) too favourable for the four in which HF replaces a borate's OH, and 6 (47%) off on average for the rest.", "smiles": "C[Si](N)(N)N[SiH3] + O >> C[Si](N)(N)O + N[SiH3]", "free_energy_at_25_C_kJ_per_mol": {"ωB97M-V": -41.6, "PBE0-D3(BJ)": -37.9, "r²SCAN-D4": -43.2, "LC-ωPBE-D3(BJ)": -37.4, "CCSD(T)": -39.6, "ωB97M-V in C-PCM": -45.2}, "energy_without_thermal_terms_by_ωB97M-V_kJ_per_mol": -27.0}, "other_saddles_or_held_points": {"about": "These are the structures' own B3LYP-D4 energies, with no thermal terms, above the reactants' complex. None is on the paths above.", "list": [{"between": ["the products' complex", "an adduct"], "is_a_saddle": true, "energy_kJ_per_mol": 13.6, "changing_bonds_ang": ["Si–N 2.46"]}, {"between": ["intermediate 4", "intermediate 3"], "is_a_saddle": true, "energy_kJ_per_mol": 40.8, "changing_bonds_ang": ["N–H 1.44", "O–H 1.06", "O–H 1.12", "O–H 1.44"]}, {"between": ["intermediate 4", "intermediate 1"], "is_a_saddle": true, "energy_kJ_per_mol": 41.7, "changing_bonds_ang": ["O–H 1.45", "O–H 1.31", "O–H 1.06", "O–H 1.13"]}, {"between": ["intermediate 4", "an adduct"], "is_a_saddle": true, "energy_kJ_per_mol": 43.3, "changing_bonds_ang": ["N–H 1.17", "O–H 1.55", "O–H 1.25", "O–H 1.18", "O–H 1.40", "O–H 1.02"]}]}, "starts_in_the_search": 10888, "series": ["Si–NHSiH₃, with NH₂ or CH₃ on the centre, in which what changes is the number of CH₃ groups on the centre", "Si(CH₃)(NH₂)₂–NHSiH₃ with each etchant"], "structures_ang": {"the separate cluster": ["C -0.803 -0.212 -2.099", "Si 0.226 -0.008 -0.558", "N 0.788 1.567 -0.137", "N 1.670 -0.920 -0.812", "N -0.777 -0.439 0.795", "Si -0.579 0.009 2.448", "H -1.707 0.415 -2.049", "H -0.234 0.074 -2.998", "H -1.126 -1.260 -2.221", "H 0.125 2.284 0.151", "H 1.556 1.983 -0.659", "H 1.611 -1.806 -1.311", "H 2.357 -0.991 -0.062", "H -1.529 -1.103 0.607", "H 0.823 -0.178 2.911", "H -0.931 1.430 2.718", "H -1.470 -0.845 3.276"], "the reactants' complex": ["C -0.091 0.008 -3.283", "Si -0.303 0.263 -1.470", "N -1.721 1.071 -0.909", "N 0.997 1.504 -1.025", "N -0.056 -1.145 -0.558", "Si 0.740 -2.641 -0.935", "O -0.871 -1.129 2.366", "O 1.208 1.782 1.738", "O -1.559 1.471 1.884", "O 1.838 -0.807 2.554", "H -0.198 0.968 -3.813", "H 0.904 -0.406 -3.518", "H -0.855 -0.687 -3.666", "H -2.584 0.525 -0.966", "H -1.254 -0.219 2.342", "H 1.100 1.624 0.022", "H 1.923 1.230 -1.379", "H 0.245 1.784 1.935", "H 0.569 -2.942 -2.376", "H 0.130 -3.714 -0.114", "H 2.198 -2.606 -0.645", "H -0.363 -1.097 0.423", "H 0.809 2.437 -1.415", "H 1.520 0.905 2.062", "H -1.495 -1.676 2.865", "H 0.879 -1.035 2.604", "H -2.279 2.025 2.220", "H -1.692 1.398 0.900", "H -1.906 1.995 -1.307", "H 2.166 -0.886 3.462"], "saddle 1": ["C 1.850 -1.275 1.688", "Si 0.867 -0.443 0.359", "N 0.266 -1.365 -0.986", "N 2.262 0.365 -0.639", "N 0.066 1.013 0.786", "Si -0.734 1.482 2.247", "O -1.093 -1.388 1.423", "O 0.729 1.985 -2.480", "O -1.539 0.325 -2.244", "O -3.178 -0.564 -0.141", "H 2.429 -0.523 2.249", "H 2.564 -1.977 1.226", "H 1.227 -1.834 2.398", "H 0.953 -1.650 -1.686", "H -0.325 -2.165 -0.766", "H 2.838 0.980 -0.053", "H 1.865 0.958 -1.400", "H 0.089 1.745 0.074", "H -0.156 0.754 3.401", "H -0.515 2.941 2.433", "H -2.203 1.260 2.238", "H -1.113 -2.349 1.550", "H 1.016 2.070 -3.402", "H -1.897 -1.162 0.888", "H -0.121 1.489 -2.520", "H 2.903 -0.307 -1.077", "H -1.839 -0.041 -3.090", "H -0.889 -0.342 -1.876", "H -3.613 0.178 0.306", "H -2.709 -0.162 -0.908"], "intermediate 1": ["C 1.968 -0.665 1.179", "Si 0.860 -0.067 -0.205", "N 0.151 -1.196 -1.340", "N 2.373 0.203 -1.483", "N 0.468 1.620 -0.294", "Si -0.426 2.595 0.821", "O -0.694 -0.283 0.931", "O -1.897 0.161 -2.689", "O -0.720 -2.211 2.747", "O -3.043 -0.174 -0.239", "H 1.841 -1.750 1.330", "H 1.703 -0.166 2.124", "H 3.034 -0.475 0.984", "H 0.756 -1.637 -2.030", "H -0.467 -1.906 -0.949", "H 3.044 0.895 -1.132", "H 2.074 0.529 -2.409", "H 0.950 2.168 -1.005", "H -0.024 2.366 2.233", "H -0.132 4.012 0.477", "H -1.898 2.411 0.742", "H -0.697 -1.005 1.626", "H -1.109 -0.325 -2.313", "H -1.611 -0.255 0.507", "H -2.242 -0.413 -3.389", "H 2.907 -0.659 -1.638", "H 0.189 -2.484 2.950", "H -1.085 -1.917 3.598", "H -2.771 -0.005 -1.178", "H -3.501 0.633 0.044"], "saddle 2": ["C 2.382 -1.379 1.042", "Si 1.233 -0.400 -0.077", "N 0.678 -1.086 -1.598", "N 2.892 0.275 -1.102", "N 0.864 1.260 0.291", "Si -0.256 1.855 1.462", "O -0.322 -0.911 0.762", "O -4.294 0.434 1.094", "O -1.538 0.354 -2.456", "O -2.485 -0.877 -0.333", "H 3.097 -0.701 1.537", "H 2.971 -2.097 0.448", "H 1.857 -1.943 1.828", "H 1.353 -1.233 -2.347", "H 0.106 -1.926 -1.512", "H 3.516 0.814 -0.495", "H 2.662 0.881 -1.897", "H 1.443 1.986 -0.125", "H 0.015 3.313 1.602", "H -1.683 1.714 1.076", "H -0.096 1.236 2.804", "H -0.251 -1.656 1.376", "H -4.752 -0.133 1.737", "H -1.478 -0.904 0.219", "H -3.837 1.101 1.632", "H 3.452 -0.497 -1.478", "H -1.417 1.304 -2.302", "H -0.654 -0.064 -2.231", "H -2.294 -0.346 -1.168", "H -3.163 -0.375 0.211"], "intermediate 2": ["C 2.632 -1.143 0.782", "Si 1.245 -0.327 -0.191", "N 0.533 -1.145 -1.580", "N 2.704 0.373 -1.521", "N 0.842 1.342 0.103", "Si -0.220 1.950 1.318", "O -0.117 -0.861 0.872", "O -4.150 0.205 1.601", "O -1.886 0.038 -2.180", "O -2.448 -1.083 0.084", "H 3.386 -0.395 1.078", "H 3.145 -1.895 0.160", "H 2.283 -1.647 1.697", "H 1.104 -1.296 -2.410", "H 0.057 -2.020 -1.357", "H 3.373 0.992 -1.055", "H 2.315 0.901 -2.308", "H 1.337 2.066 -0.413", "H 0.094 1.465 2.688", "H -0.052 3.431 1.320", "H -1.660 1.680 1.072", "H 0.116 -1.418 1.628", "H -4.465 -0.325 2.351", "H -1.451 -1.007 0.485", "H -3.714 0.974 2.003", "H 3.253 -0.392 -1.925", "H -0.940 -0.290 -2.065", "H -1.835 1.004 -2.106", "H -2.387 -0.599 -0.811", "H -3.092 -0.580 0.680"], "saddle 3": ["C 1.939 -1.151 1.643", "Si 0.717 -0.562 0.350", "N 0.365 -1.499 -1.090", "N 2.365 0.151 -0.747", "N 0.177 1.171 0.401", "Si -0.453 1.774 1.953", "O -0.788 -0.967 1.168", "O -3.151 -0.462 -0.017", "O -1.765 1.416 -1.218", "O -0.669 0.063 -3.163", "H 2.430 -0.289 2.126", "H 2.732 -1.762 1.183", "H 1.457 -1.747 2.432", "H 1.150 -1.888 -1.612", "H -0.337 -2.227 -0.964", "H 2.932 0.814 -0.210", "H 2.103 0.625 -1.617", "H 0.861 1.835 0.031", "H 0.190 1.110 3.107", "H -0.130 3.222 1.987", "H -1.920 1.609 2.012", "H -0.772 -1.789 1.677", "H -3.787 -0.156 0.647", "H -0.296 -0.557 -2.469", "H -2.332 -0.715 0.492", "H 2.997 -0.611 -1.011", "H -1.443 0.978 -2.071", "H -0.861 1.319 -0.490", "H -2.439 0.772 -0.828", "H -1.271 -0.477 -3.699"], "intermediate 3": ["C -0.781 2.168 1.767", "Si -0.390 0.830 0.519", "N -0.536 -0.638 1.852", "N -1.646 0.072 -0.426", "N -0.157 2.238 -0.955", "Si 0.824 1.747 -2.385", "O 0.248 -3.214 0.490", "O 2.467 -1.770 1.111", "O -0.669 -2.169 -1.837", "O 1.201 0.473 0.213", "H -1.157 1.773 2.723", "H -1.538 2.861 1.365", "H 0.126 2.758 1.978", "H -0.368 -1.580 1.464", "H 0.140 -0.515 2.613", "H -2.329 -0.499 0.073", "H -2.146 0.631 -1.116", "H -1.074 2.603 -1.236", "H 2.246 1.971 -2.067", "H 0.532 0.341 -2.715", "H 0.416 2.616 -3.515", "H 0.100 -4.169 0.559", "H -0.979 -1.323 -1.412", "H 1.643 -0.334 0.575", "H 3.228 -1.971 0.546", "H 0.304 3.037 -0.503", "H 0.045 -1.900 -2.435", "H 1.775 -2.432 0.866", "H -1.459 -0.660 2.297", "H -0.065 -2.946 -0.413"], "saddle 4": ["C -0.325 -2.535 0.914", "Si -0.451 -0.853 0.155", "N -1.068 0.499 1.043", "N -2.005 -1.110 -0.893", "N 1.680 -0.228 1.550", "Si 3.129 -0.988 0.922", "O -0.821 2.762 -0.591", "O 1.612 1.878 -1.457", "O -2.425 1.336 -2.350", "O 0.564 -0.564 -1.093", "H -1.317 -2.831 1.293", "H 0.390 -2.592 1.745", "H -0.026 -3.267 0.146", "H -0.612 0.734 1.923", "H -2.079 0.511 1.190", "H -2.839 -1.356 -0.347", "H -1.872 -1.866 -1.574", "H 1.723 0.795 1.529", "H 4.253 -0.973 1.897", "H 2.828 -2.400 0.593", "H 3.543 -0.249 -0.290", "H -1.058 3.586 -0.139", "H -2.235 -0.251 -1.443", "H 1.003 0.322 -1.202", "H 2.320 2.089 -0.829", "H 1.442 -0.498 2.508", "H -3.336 1.665 -2.365", "H 0.823 2.380 -1.139", "H -0.911 2.033 0.085", "H -1.931 1.971 -1.782"], "the products' complex": ["C 2.328 1.703 -1.540", "Si 0.825 0.851 -0.831", "N 0.040 0.649 -2.668", "N 1.440 1.011 1.041", "N -2.364 -0.275 0.996", "Si -2.571 -1.672 -0.028", "O 0.746 -0.796 -0.744", "O -0.493 1.770 -0.352", "O 1.357 -2.200 1.513", "O -0.368 -0.616 2.882", "H 2.025 2.640 -2.036", "H 2.796 1.066 -2.308", "H 3.094 1.949 -0.790", "H -0.872 0.180 -2.651", "H 0.647 0.069 -3.256", "H 0.795 0.604 1.734", "H 1.565 1.995 1.299", "H 0.715 -1.757 2.123", "H -2.532 -1.327 -1.474", "H -3.889 -2.271 0.300", "H -1.515 -2.679 0.232", "H 1.000 -1.287 0.077", "H -1.117 2.071 -1.027", "H -1.177 -0.541 2.296", "H -1.845 0.510 0.586", "H 2.348 0.558 1.189", "H 1.028 -3.106 1.411", "H -0.694 -0.723 3.787", "H -0.088 1.535 -3.168", "H -3.225 0.089 1.407"], "saddle 5": ["C 2.229 -1.402 1.508", "Si 1.023 -0.467 0.411", "N 0.314 -1.236 -1.021", "N 2.684 -0.081 -0.875", "N 0.883 1.265 0.555", "Si -0.389 2.114 1.351", "O -0.458 -0.759 1.335", "O -0.993 0.604 -2.424", "O -3.226 0.528 -1.461", "O -2.969 -0.942 0.588", "H 1.784 -1.680 2.476", "H 3.134 -0.806 1.708", "H 2.552 -2.332 1.010", "H 0.949 -1.664 -1.693", "H -0.416 -1.915 -0.805", "H 3.406 0.470 -0.401", "H 2.428 0.436 -1.721", "H 1.578 1.864 0.114", "H -0.514 1.793 2.797", "H -0.062 3.564 1.245", "H -1.731 1.925 0.741", "H -0.342 -0.864 2.288", "H -0.573 1.460 -2.241", "H -3.145 -1.874 0.385", "H -0.453 -0.099 -1.880", "H 3.142 -0.943 -1.185", "H -2.191 0.607 -1.913", "H -3.493 1.411 -1.152", "H -3.145 -0.077 -0.618", "H -2.006 -0.900 0.877"], "intermediate 4": ["C -0.030 -2.543 -1.180", "Si 0.230 -0.726 -0.817", "N 1.525 -0.503 -2.324", "N -1.138 -0.834 0.666", "N 1.467 -0.226 0.325", "Si 1.729 -0.725 1.976", "O -2.963 1.540 -0.577", "O 0.870 2.609 0.788", "O -1.595 1.939 1.742", "O -0.676 0.423 -1.596", "H -1.073 -2.714 -1.497", "H 0.631 -2.938 -1.964", "H 0.134 -3.138 -0.266", "H 2.339 -1.122 -2.259", "H 1.881 0.455 -2.407", "H -1.270 0.041 1.198", "H -2.052 -1.048 0.254", "H 2.366 -0.030 -0.120", "H 3.139 -0.427 2.315", "H 0.830 0.010 2.900", "H 1.466 -2.175 2.167", "H -3.165 2.361 -1.049", "H -0.975 -1.585 1.345", "H 0.817 3.083 -0.056", "H -0.713 2.297 1.469", "H -1.513 0.784 -1.215", "H -1.837 2.398 2.560", "H -2.595 1.822 0.295", "H 1.068 -0.715 -3.217", "H 1.103 1.683 0.544"], "saddle 6": ["C -0.049 -2.516 -0.750", "Si 0.077 -0.654 -0.773", "N 1.408 -0.710 -2.261", "N -1.239 -0.503 0.687", "N 1.362 0.102 0.308", "Si 2.208 -0.928 1.539", "O -2.926 1.774 -0.984", "O 0.560 2.150 1.652", "O -1.839 2.216 1.337", "O -0.775 0.366 -1.735", "H -0.973 -2.794 -1.286", "H 0.791 -3.023 -1.246", "H -0.142 -2.913 0.272", "H 2.255 -1.251 -2.052", "H 1.713 0.218 -2.576", "H -1.480 0.472 0.985", "H -2.121 -0.927 0.380", "H 2.093 0.531 -0.276", "H 3.163 -0.046 2.237", "H 1.158 -1.435 2.443", "H 2.891 -2.025 0.826", "H -2.963 2.586 -1.511", "H -0.978 -1.015 1.536", "H 0.962 2.944 1.271", "H -0.593 2.249 1.532", "H -1.597 0.847 -1.440", "H -2.321 2.379 2.160", "H -2.591 2.052 -0.073", "H 0.980 -1.157 -3.080", "H 0.966 1.012 0.879"], "intermediate 5": ["C -0.294 -2.196 1.382", "Si -0.035 -0.556 0.545", "N -1.129 0.814 1.170", "N -1.393 -0.911 -0.801", "N 1.347 0.060 1.890", "Si 3.006 -0.612 1.606", "O -1.008 2.843 -0.665", "O 0.657 0.035 -3.179", "O -1.522 1.200 -2.548", "O 1.102 -0.182 -0.573", "H -1.333 -2.242 1.750", "H 0.376 -2.395 2.229", "H -0.176 -3.008 0.647", "H -0.899 1.160 2.108", "H -2.119 0.542 1.209", "H -2.304 -1.164 -0.403", "H -1.114 -1.713 -1.376", "H 1.416 1.087 1.860", "H 3.680 -0.665 2.922", "H 2.860 -1.972 1.053", "H 3.713 0.303 0.694", "H -1.710 3.503 -0.570", "H -1.556 -0.106 -1.481", "H 1.293 0.664 -3.550", "H -0.222 0.557 -3.059", "H 1.029 -0.155 2.843", "H -2.240 1.347 -3.180", "H 0.934 -0.157 -1.561", "H -1.089 1.657 0.515", "H -1.272 2.261 -1.476"], "saddle 7": ["C -0.906 2.103 1.732", "Si -0.310 0.805 0.542", "N -0.499 -0.689 1.794", "N -1.602 -0.003 -0.491", "N -0.085 2.197 -0.922", "Si 0.893 1.690 -2.359", "O 0.321 -3.048 0.458", "O 2.529 -1.773 0.993", "O -0.720 -2.205 -1.558", "O 1.261 0.449 0.232", "H -1.190 1.699 2.714", "H -1.777 2.628 1.307", "H -0.114 2.855 1.882", "H -0.278 -1.627 1.382", "H 0.140 -0.567 2.587", "H -2.398 -0.326 0.073", "H -2.014 0.580 -1.226", "H -0.992 2.591 -1.204", "H 2.317 1.897 -2.046", "H 0.567 0.284 -2.660", "H 0.480 2.557 -3.486", "H 0.115 -3.978 0.624", "H -1.212 -0.928 -0.995", "H 1.730 -0.368 0.564", "H 3.228 -1.971 0.352", "H 0.394 2.986 -0.469", "H -0.024 -2.008 -2.203", "H 1.769 -2.397 0.772", "H -1.437 -0.750 2.203", "H -0.187 -2.681 -0.591"]}, "run_times": ["search by a learned potential (OrbMol-v2) plus a model of solvation (30 atoms): 672 s on 32 vCPUs (Intel Xeon).", "convergence of saddles, with the descents to their ends, by B3LYP-D4 in C-PCM water, in PySCF, 12 runs (30 atoms): 325 to 941 s each on 8 vCPUs (AMD EPYC, Intel Xeon).", "relaxation of the lowest candidates by B3LYP-D4 in C-PCM water, in PySCF, 10 runs (30 atoms): 38 to 446 s each on 8 vCPUs (AMD EPYC, Intel Xeon).", "vibrations by B3LYP-D4 in C-PCM water, in PySCF, 15 runs (17 to 30 atoms): 150 to 1,156 s each on 16 vCPUs (AMD EPYC, Intel Xeon).", "search by a learned potential (OrbMol-v2) plus a model of solvation, 3 runs (13 to 17 atoms): 73 to 310 s each on 16 vCPUs (AMD EPYC, Intel Xeon).", "relaxation of the lowest candidates by B3LYP-D4 in C-PCM water, in PySCF, 5 runs (3 to 17 atoms): 17 to 327 s each on 4 vCPUs (AMD EPYC).", "vibrations by B3LYP-D4 in C-PCM water, in PySCF, 4 runs (3 to 13 atoms): 7 to 235 s each on 4 vCPUs (AMD EPYC, Intel Xeon).", "search by a learned potential (OrbMol-v2) plus a model of solvation, 2 runs (3 to 7 atoms): 10 to 22 s each on 4 vCPUs (AMD EPYC).", "def2-TZVPD single points in PySCF, in four functionals in SMD water, and in ωB97M-V also in C-PCM and a vacuum, 19 runs (3 to 30 atoms): 18 to 1,335 s each on 4 vCPUs (AMD EPYC, Intel Xeon).", "ωB97M-V/def2-QZVPPD single point in SMD water, in PySCF, 14 runs (30 atoms): 216 to 415 s each on 16 vCPUs (AMD EPYC, Intel Xeon).", "ωB97M-V/def2-QZVPPD single point in SMD water, in PySCF, 2 runs (13 to 17 atoms): 79 to 155 s each on 4 vCPUs (AMD EPYC, Intel Xeon)."]}